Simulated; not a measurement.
{"formula": "KBaB5O9", "space_group": "P2_1/c", "property": "the gap in a hybrid whose share of exact exchange follows the crystal's screening", "method": {"name": "a dielectric-dependent hybrid, starting from the crystal as relaxed in r²SCAN", "program": "dft", "run_in": "DD-r²SCANH with spin–orbit coupling", "in_general": "DD-r²SCANH is r²SCAN with a share 1/ε∞ of exact exchange at every range. Elements beyond Ni bring spin–orbit coupling, except beside some lanthanides. Zero-point motion, narrowing wide gaps by up to 1 eV, is omitted. Allowing for both, over 39 solids (Riemelmoser et al., 2026, Nat. Commun. 17, 8323) its mean error was 0.1 eV for gaps under 4.5 eV and 0.4 above. HSE06 rivals it only below 2 eV. The DFT code gives the permittivity and the levels, and our own scripts find the band edges among them.", "caveats": ["This hybrid has no fitted number, but its authors chose r²SCAN as its base by agreement with measured band gaps, and this crystal may have been among those compared."]}, "notes": ["The DFT code calculated the crystal as relaxed in r²SCAN, with no atom moved, in the dielectric-dependent hybrid DD-r²SCANH, which here is r²SCAN with 39.7% exact exchange at every range."], "structure": {"cell": {"a": 6.69, "b": 14.509, "c": 8.482, "beta": 104.49}, "sites": [["K", "4e", 0.0335, 0.0856, 0.3411], ["Ba", "4e", 0.4079, 0.7273, 0.4442], ["B", "4e", 0.0457, 0.1537, 0.8599], ["B", "4e", 0.0847, 0.2443, 0.6185], ["B", "4e", 0.2968, 0.5617, 0.729], ["B", "4e", 0.3313, 0.1155, 0.7288], ["B", "4e", 0.42, 0.548, 0.1739], ["O", "4e", 0.0078, 0.1848, 0.0156], ["O", "4e", 0.0147, 0.7305, 0.7604], ["O", "4e", 0.0912, 0.5744, 0.6964], ["O", "4e", 0.2456, 0.1891, 0.6038], ["O", "4e", 0.2595, 0.1299, 0.8733], ["O", "4e", 0.2828, 0.0256, 0.6529], ["O", "4e", 0.361, 0.6356, 0.1486], ["O", "4e", 0.3691, 0.0264, 0.2698], ["O", "4e", 0.4372, 0.6313, 0.7273]], "relaxed_in": "r²SCAN", "starting_structure": "a measured one from the Crystallography Open Database"}, "values": {"band_gap_by_DD-r²SCANH_in_eV": 9.08, "excess_of_the_least_direct_gap_over_the_band_gap_by_DD-r²SCANH_in_eV": 0.02, "electronic_permittivity_by_r²SCAN": 2.52}, "notes_on_the_results": {"notes": ["That share is the inverse of the electronic permittivity, which by perturbation theory in r²SCAN is 2.52, the mean of the principal values 2.40, 2.56 and 2.59.", "Band gap in DD-r²SCANH, with spin–orbit coupling: 9.08 eV, indirect, from the zone-boundary point k = (0, 0.5, 0) to Γ. At their nearest, the two edges' k-points lie 0.22 Å⁻¹ apart. The least direct gap is 9.10 eV, at Γ. Without the coupling the band gap is the same. The change that the coupling makes was found on a coarser k-mesh. Here k is in the reciprocal axes of the conventional cell."]}, "run_times": {"this_calculation": ["r²SCAN DFPT permittivity and Born charges with their ground state (64 atoms, 12 k-points, further k-points of its own for the field's response): 2.2 min on 16 vCPUs (AMD EPYC).", "r²SCAN-based global hybrid single point with band energies, 2 runs (64 atoms): 4.0 min (6 k-points, bands at 7 k-points) and 4.4 min (8 k-points, bands at 5 k-points) on 32 vCPUs (AMD EPYC).", "r²SCAN+SOC single point with band energies (64 atoms, 12 k-points, with a search for the band edges over many further k-points): 2.1 min on 16 vCPUs (Intel Xeon).", "r²SCAN-based global hybrid+SOC single point with band energies (64 atoms, 6 k-points, bands at 2 k-points): 42 min on 32 vCPUs (Intel Xeon).", "Together these used 28 vCPU-hours."]}}